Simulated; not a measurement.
{"formula": "CaCoNi", "space_group": "Imma", "property": "relaxed structure and formation energy", "method": {"name": "r²SCAN", "program": "dft", "known_error": "On magnetic metals in our tests, it missed measured formation enthalpies by 0.08 eV per atom and volumes by 2% on average. Its competing phases and elements may have used any of our builds. Put on one zero, their energies agreed within 0.13 meV per atom in nine of ten, but about one magnetic run in fifty ended in another state."}, "notes": ["A learned potential took the relaxation's first steps, and DFT finished it. No distortion of lower symmetry was looked for, except any that an order of spins or orbitals brings, so the crystal may be unstable against one.", "The hull is built from a list of measured and predicted phases of these elements, in the same method. Most of those were relaxed by a learned potential and then loosely by DFT, which in a few left the potential's cell as it was.", "In our tests the cohesive energies of 22 transition metals missed by 0.4 eV per atom on average, and a compound carries its elements' errors in proportion.", "The states at the Fermi level are averaged over about 0.1 eV.", "Our list of phases has no other structure of this formula, so none was compared.", "r²SCAN puts the magnetic metals Cr, Fe and Co too low in energy beside many of their compounds, so one that has been made can seem unstable, most of all where that element is among its competing phases. In our tests, the formation energies of CoSb, Co₂P, Zr₂Co, HfCo₂, FeGe, FeSi and Cr₃Si lay about 0.1 to 0.2 eV per atom above measured ones, but those of Pt's alloys with Cr or Fe (CrPt₃, FePt, FePt₃ and Fe₃Pt) lay about as far below.", "r²SCAN can give a metal moments that are too large, or that the real one lacks, and can choose the wrong order."], "values": {"formation_energy_eV_per_atom": 0.03, "energy_above_hull_meV_per_atom": 106, "cohesive_energy_eV_per_atom": 3.79, "band_gap_eV": 0.0, "states_at_fermi_level_per_eV_per_atom": 0.58, "unenhanced_sommerfeld_coefficient_mJ_per_K2_per_mol_of_atoms": 1.36, "density_g_per_cm3": 5.61, "volume_Å3_per_atom": 15.57, "magnetic_order": "ferromagnetic", "kind_of_order_is_decided_in_this_method": true, "net_moment_μB_per_formula_unit": 1.73, "dimensions_of_bonding": 3, "is_polar": false, "nearest_neighbours_Å": {"Co–Co": 2.44, "Co–Ni": 2.56, "Ca–Ni": 2.91}, "neighbours": {"Ca": "6 Ni (4 at 2.91 and 2 at 3.05 Å), 6 Co (2 at 2.97 and 4 at 3.04 Å) and 4 Ca (2 at 3.07 and 2 at 3.18 Å)", "Ni": "4 Co at 2.56 Å, 2 Ni at 2.63 Å and 6 Ca (4 at 2.91 and 2 at 3.05 Å) [icosahedron]", "Co": "2 Co at 2.44 Å, 4 Ni at 2.56 Å and 6 Ca (2 at 2.97 and 4 at 3.04 Å) [icosahedron]"}, "lowest_mixture_of_other_formulas": [{"formula": "CaNi", "space_group": "R-3m", "share_of_atoms": 0.667, "formation_energy_eV_per_atom": -0.114, "structure_is_from": "Alexandria"}, {"formula": "Co", "share_of_atoms": 0.333}], "energy_above_that_mixture_meV_per_atom": 106}, "structure": {"cell": {"a": 5.259, "b": 4.877, "c": 7.283}, "sites": [["Ca", "4e", 0, 0.25, 0.6276], ["Ni", "4c", 0.25, 0.25, 0.25], ["Co", "4a", 0, 0, 0]], "relaxed_in": "r²SCAN", "before_relaxation": {"source": "a guess, made by putting other elements into a structure that a learned potential had relaxed, and scaling its cell", "space_group": "Imma", "cell": {"a": 4.956, "b": 5.169, "c": 7.109}, "sites": [["Ca", "4e", 0, 0.25, 0.6244], ["Ni", "4c", 0.25, 0.25, 0.25], ["Co", "4a", 0, 0, 0]]}}, "notes_on_the_results": {"notes": ["The formation energy is relative to fcc Ca, ferromagnetic fcc Co (lower in r²SCAN than its usual form) and ferromagnetic fcc Ni."]}, "run_times": {"relaxation_and_ground_state": ["The learned potential PET-OMat, first guess at the structure, which DFT may not use (6 atoms): 10 s on 4 vCPUs (AMD EPYC).", "r²SCAN single point, 6 runs (6 atoms): from 8 s (8×8×8 k-mesh, light settings) to 35 s (10×10×10 k-mesh, spin-polarised) on 4 vCPUs (AMD EPYC), summing to 1.8 min.", "r²SCAN single point, 9 runs (spin-polarised): from 11 s (12 atoms, 256 k-points, light settings) to 48 s (24 atoms, 128 k-points, light settings) on 16 vCPUs (AMD EPYC), summing to 3.7 min.", "r²SCAN relaxation, 3 runs (spin-polarised): from 11 s (6 atoms, 432 k-points, 6 steps) to 41 s (12 atoms, 192 k-points, 6 steps) on 16 vCPUs (AMD EPYC), summing to 82 s.", "r²SCAN single point with band energies (6 atoms, 10×10×10 k-mesh, bands at 369 k-points, spin-polarised): 16 s on 16 vCPUs (AMD EPYC).", "Together these used 94 vCPU-minutes."]}}